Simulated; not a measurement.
{"formula": "CaCo2Ge2", "space_group": "I4/mmm", "property": "Bader charges", "method": {"name": "r²SCAN, with Bader's analysis of the density", "program": "our DFT code", "known_error": "In our tests on over 100 crystals, our DFT code's and VASP's mean charges of an element differed by 0.01 e in the median, and by about 0.3 e at most, in perchlorates, where our DFT code's match a calculation with all the electrons."}, "notes": ["A Bader charge is not an oxidation state: in a salt it's usually smaller, and in an alloy it also counts how the atoms share the space.", "Our own script averages the atoms' charges, and gives any maximum of the density on a bond between two like atoms of a non-metal or metalloid to those atoms.", "Electrons between the atoms, as in an electride, count as an atom's unless the density has a maximum there."], "caution": "The crystal's structure or ground state is in some doubt; see the notes after the results.", "structure": {"cell": {"a": 3.946, "c": 10.278}, "sites": [["Ca", "2a", 0, 0, 0], ["Co", "4d", 0, 0.5, 0.25], ["Ge", "4e", 0, 0, 0.368]], "relaxed_in": "r²SCAN", "starting_structure": "a calculated one from the Materials Project"}, "values": {"mean_charges_e": {"Ca": 1.4, "Co": -0.23, "Ge": -0.47}, "mean_basin_volumes_Å3": {"Ca": 13.0, "Co": 14.1, "Ge": 19.4}}, "ground_state": {"method": "r²SCAN", "program": "our DFT code", "energy_above_hull_meV_per_atom": 0, "magnetic_order": "antiferromagnetic", "kind_of_order_is_decided_in_this_method": false}, "notes_on_the_results": {"notes": ["The remaining notes are on the crystal's structure and ground state.", "The magnetic order is undecided, since the lowest states are too close to rank with confidence. DFT often gives a metal weak moments that the real one lacks, so this one's may not be real."]}, "run_times": {"this_property": ["Our DFT code, r²SCAN single point with Bader charges (10 atoms, 600 k-points, spin-polarised): 22 s on 16 vCPUs (AMD EPYC)."]}}